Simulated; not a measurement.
{"formula": "Cu2HfAl", "space_group": "P6_3/mmc", "property": "optical response and colour of a metal", "method": {"name": "r²SCAN", "program": "dft", "known_error": "In our tests on 21 metals, its reflectance near 633 nm missed the measured one by 4 percentage points in the median, but by 19 to 28 in copper, TiN and AuAl₂, and in an earlier test by 38 in VN."}, "notes": ["The spectrum is that of independent particles, without local fields or spin–orbit coupling. The free electrons' damping isn't calculated, but taken as 0.1 eV. The transitions between bands are smeared by 0.1 eV, and their lifetimes, which would smooth peaks and dips, are left out.", "A reflectance is a flat surface's at normal incidence, and the colour is that of its mirror reflection in daylight. They and ε are means over polarisations. The film is free-standing and has that mean ε, and the sunlight is AM1.5G. The sphere is far smaller than the wavelength, and a value for a range is a mean over photon energy.", "r²SCAN puts the filled d bands of Cu too high, so any transitions from them begin too low, in a true metal by some tenths of an eV.", "The lowest plasmon is taken as the first energy at which ε₁ rises through zero with an ε₂ under 2, or under 5 if that zero is sharp. The strongest peak of energy loss can lie far higher. Over 8 eV ε₁ often grazes zero, so the plasmon can be many eV wide, and another zero could have counted. Its energy hasn't been tested against measurement."], "values": {"unscreened_plasma_energy_of_free_electrons_eV": 3.9, "least_unscreened_plasma_energy_over_polarisations_eV": 3.77, "polarisation_of_plasmon_and_onset": "none, as they are those of the mean ε", "lowest_plasmon_eV": 14.98, "interband_onset_eV": null, "reflectance_percent": {"450 nm": 49, "550 nm": 51, "633 nm": 51, "650 nm": 51}, "permittivity_at_633_nm": {"ε1": 6.3, "ε2": 21}, "interband_ε2": {"0.5 eV": 14, "0.75 eV": 18, "1 eV": 19, "1.25 eV": 19, "1.5 eV": 21, "2 eV": 21, "3 eV": 15, "5 eV": 11}, "colour_CIELAB": {"L*": 77, "a*": -2, "b*": 2, "C*": 2}, "sunlight_absorbed_by_an_opaque_piece_percent": 49, "daylight_through_a_10_nm_film_percent": 22, "width_of_hyperbolic_range_eV": 0.0, "absorption_of_a_small_sphere_in_water_um2_per_um3": {"400 to 700 nm": 13, "700 to 1350 nm": 4.8}, "mean_interband_ε2_from_800_to_2500_nm": 19}, "structure": {"cell": {"a": 4.174, "c": 7.926}, "sites": [["Cu", "4f", "1/3", "2/3", 0.589], ["Hf", "2c", "1/3", "2/3", 0.25], ["Al", "2a", 0, 0, 0]], "relaxed_in": "r²SCAN", "starting_structure": "a calculated one from the Open Quantum Materials Database"}, "ground_state": {"method": "r²SCAN", "program": "dft", "energy_above_hull_meV_per_atom": 11, "magnetic_order": "none"}, "notes_on_the_results": {"notes": ["The free electrons' plasma energy is 3.90 eV (3.8 across c and 4.1 along c). The mean ε₁ first rises through zero at 0.71 eV, but with an ε₂ of 22 that is too damped to count as a plasmon. The lowest zero that is sharp, or has little loss, is the plasmon at 14.98 eV.", "Up to 8 eV, the mean ε₂ of the transitions between bands has a local peak of 23 at 1.7 eV. It is already over 1 at 0.3 eV, the lowest energy that is looked at, so no onset is given. A clear window, in which it stays under 1 just above the plasmon, is looked for only where the plasmon lies under 5 eV.", "The absorption of a small sphere of it in water has no strong, clear peak between 0.5 and 5 eV, but rises to 53 μm² per μm³ by 5 eV. The sphere's plasmon needs ε₁ near −3.5 and a small ε₂.", "From 3.28 eV to 4.66 eV, ε₁ is negative for one polarisation and positive for another, and that is the widest of several such stretches. But to count as hyperbolic it has to be larger in size than ε₂ in both, and no such range is 0.05 eV wide. Within that stretch it comes nearest at 3.89 eV, where ε is 4.9 + 13i across c and −4.8 + 13i along c."]}, "run_times": {"this_property": ["r²SCAN single point with independent-particle optics (8 atoms, 726 k-points, 115 bands, k·p interpolation between the k-points): 97 s on 4 vCPUs (Intel Xeon)."]}}